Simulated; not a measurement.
{"formula": "FeCr2SeS3", "space_group": "Cm", "property": "electronic permittivity and Born charges", "method": {"name": "HSE06 perturbation theory, with the ions held, on the structure from r²SCAN, in its magnetic order", "program": "dft", "known_error": "In our tests of HSE06 on 15 magnetic insulators, beside four in which it gave no value or didn't finish, the electronic permittivity was typically 6% from the measured one, and no crystal's mean error was much over 10%, except in two compounds of Eu, whose values were 20 and 51% too high."}, "notes": ["The indices and the reflectance, at normal incidence, hold well below the gap and above the vibrations, and the polarisability is by Clausius and Mossotti's relation. A single permittivity is a mean over directions, and the single index and the reflectance follow from the mean electronic permittivity. The principal indices are listed lowest first, and the birefringence is their spread.", "Tensors have x along a and y in the plane of a and b, and a Born tensor is that of the atom at its site's listed position, with a row for each direction of the field. An element's sites are numbered in the structure's order.", "The structure's stability wasn't tested in HSE06.", "The remaining notes are on the crystal's structure and ground state.", "r²SCAN's large moments can open a gap in a chalcogenide or pnictide of Fe, Co or Ni that is really a metal, as FeSe is, though a real gap may also be over twice as wide.", "r²SCAN can choose the wrong magnetic order, or give one to a crystal that really has none."], "caution": "Some of these results are doubtful; see the notes after them.", "structure": {"cell": {"a": 13.219, "b": 3.511, "c": 6.106, "beta": 119.39}, "sites": [["Fe", "2a", 0, 0, 0], ["Cr", "2a", 0.2519, 0, 0.2832], ["Cr", "2a", 0.7305, 0, 0.7312], ["Se", "2a", 0.365, 0, 0.0497], ["S", "2a", 0.1245, 0, 0.4559], ["S", "2a", 0.6291, 0, 0.9757], ["S", "2a", 0.8585, 0, 0.5576]], "relaxed_in": "r²SCAN", "starting_structure": "a calculated one from the Alexandria database"}, "values": {"electronic_permittivity": 9.29, "refractive_index": 3.05, "principal_refractive_indices": [2.915, 3.05, 3.174], "birefringence": 0.259, "reflectance_below_the_gap": 0.256, "electronic_polarisability_Å3_per_formula_unit": 21.6, "electronic_permittivity_tensor": [[8.6, 0, -0.27], [0, 10.1, 0], [-0.27, 0, 9.2]], "born_charges_e": [{"site": "Fe", "mean": 2.32, "tensor": [[3.15, 0, 0.84], [0, 2.24, 0], [0.92, 0, 1.57]]}, {"site": "Cr1", "mean": 2.43, "tensor": [[1.88, 0, -0.7], [0, 3.01, 0], [-0.87, 0, 2.39]]}, {"site": "Cr2", "mean": 2.44, "tensor": [[1.82, 0, -0.62], [0, 2.97, 0], [-0.73, 0, 2.52]]}, {"site": "Se", "mean": -2.0, "tensor": [[-2.16, 0, 0.18], [0, -2.49, 0], [0.16, 0, -1.34]]}, {"site": "S1", "mean": -1.57, "tensor": [[-1.31, 0, 0], [0, -1.52, 0], [0.19, 0, -1.88]]}, {"site": "S2", "mean": -2.23, "tensor": [[-2.23, 0, 0.17], [0, -2.85, 0], [0.19, 0, -1.62]]}, {"site": "S3", "mean": -1.38, "tensor": [[-1.16, 0, 0.13], [0, -1.35, 0], [0.14, 0, -1.63]]}]}, "ground_state": {"method": "r²SCAN", "program": "dft", "energy_above_hull_meV_per_atom": 33, "magnetic_order": "ferrimagnetic", "kind_of_order_is_decided_in_this_method": false}, "notes_on_the_results": {"notes": ["Where the gap without exact exchange is narrow or closed, as it is here, HSE06's electronic permittivity can be far off.", "The remaining notes are on the crystal's structure and ground state.", "Another structure of this formula, one from the Materials Project in space group Imm2, lies 31 meV per atom below the crystal.", "The magnetic order is undecided, since the lowest states are too close to rank with confidence.", "The gap depends on the order: in r²SCAN and on the same k-points, another state, with opposed spins and no net moment, has a gap of 0.50 eV."]}, "run_times": {"this_property": ["HSE06 single point (7 atoms, 72 k-points, spin-polarised): 21 s on 16 vCPUs (AMD EPYC).", "HSE06 DFPT permittivity and Born charges with their ground state (7 atoms, 72 k-points, 480-point k-mesh for the field's response in a reduced basis, 1,024-point k-mesh for the sum of the electric susceptibility, 32-point k-mesh for the exact exchange in that response, spin-polarised): 94 min on 32 vCPUs (Intel Xeon).", "Together these used 50 vCPU-hours."]}}